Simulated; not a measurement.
{"formula": "KVOF3", "space_group": "C2/m", "property": "magnetic ordering temperature, exchange couplings and magnons", "method": {"name": "r²SCAN+U (U = 1 eV on V) fit to collinear orders' energies, with a classical Monte Carlo", "program": "The DFT code and UppASD 6.0.2", "known_error": "On oxides and fluorides with a U it was mostly too low, and came within a quarter of the measured ordering temperature for 7 of 9 in our first test but only 1 of 11 in a second, where it gave 0.1 to 2 times the measured one, and it was far too high for a ferromagnetic iodide."}, "notes": ["These values belong to the calculated collinear order, which may well not be the real one, and another order would have others.", "The couplings are from the energies of collinear orders, with the relaxed crystal held. 15 runs were made, in cells of up to 48 atoms. The k-meshes have 12 to 30 points.", "The Curie–Weiss temperature is much rougher than an ordering temperature, and can have the wrong sign where couplings compete.", "A coupling's neighbours are the number of such pairs that an atom of its first site has, on average.", "With the same couplings, quantum spins S would have mean-field and Curie–Weiss temperatures (S + 1)/S times as large as these classical ones.", "With a U the couplings and magnons may still be too strong. Classical spins order too low, which can hide that in the temperature.", "The remaining notes are on the crystal's structure and ground state.", "In our tests on five chlorides and bromides, the gap in r²SCAN with a U was up to 1.5 eV too narrow. We have tested no fluoride, whose gap may be several eV too narrow.", "r²SCAN+U can choose the wrong magnetic order, or give one to a crystal that really has none.", "A U can give moments to a compound with one d electron that really has none, as it does the metal SrVO₃, and VO₂, whose ions really pair."], "caution": "Some of these results are doubtful; see the notes after them.", "values": {"neel_temperature_K": null, "mean_field_temperature_K": 6.7, "curie_weiss_temperature_K": -3.1, "model_keeps_the_order": true, "magnon_bandwidth_meV": 4.3, "fastest_magnon_speed_km_per_s": 1.4, "mean_spins_with_what_they_induce_μB": {"V": 1.0}, "chief_couplings": [{"pair": "V–V", "distance_Å": 3.37, "neighbours": 1, "spins": "parallel", "J_meV": 0.45}, {"pair": "V–V", "distance_Å": 3.71, "neighbours": 1, "spins": "opposed", "J_meV": -0.83}, {"pair": "V–V", "distance_Å": 3.83, "neighbours": 1, "spins": "opposed", "J_meV": -0.44}, {"pair": "V–V", "distance_Å": 5.05, "neighbours": 2, "spins": "opposed", "J_meV": 0.01}, {"pair": "V–V", "distance_Å": 5.21, "neighbours": 1, "spins": "opposed", "J_meV": -0.02}]}, "structure": {"cell": {"a": 13.553, "b": 7.533, "c": 7.187, "beta": 104.49}, "sites": [["K", "4i", 0.11, 0, 0.2639], ["K", "4i", 0.3538, 0, 0.6419], ["V", "8j", 0.1446, 0.254, 0.817], ["O", "8j", 0.0248, 0.2882, 0.7767], ["F", "4i", 0.1401, 0, 0.8805], ["F", "4i", 0.3126, 0, 0.2283], ["F", "8j", 0.1671, 0.1977, 0.5777], ["F", "8j", 0.1895, 0.287, 0.095]], "relaxed_in": "r²SCAN+U (U = 1 eV on V)", "starting_structure": "a calculated one from the Materials Project"}, "ground_state": {"method": "r²SCAN+U", "program": "dft", "energy_above_hull_meV_per_atom": 0, "magnetic_order": "antiferromagnetic"}, "notes_on_the_results": {"notes": ["They are fitted to E = −Σ J e·e over pairs of unit vectors, so a positive J favours parallel spins. There are 7 couplings, out to 6.0 Å, which take in those of longer bonds. Of the couplings, 2 are too small to tell from none, and taken as none. The fit misses the energies by 0.01 meV per spin, where those energies span 1.8 meV per spin.", "All of one atom's couplings add up to: V +1.72 meV. In such a sum each counts as positive where it favours this order. In the model, parallel spins lie 1.3 meV per spin above this order, with the structure held.", "In the model this order is stable against every small turn, so no spiral, canting or other order lies lower.", "In a classical Monte Carlo (UppASD) it orders at 1.3 K, against 6.7 K in mean field. Its couplings of over a twentieth of the strongest join the spins only into chains. The Monte Carlo's figure then rests on what little holds the order together, and on the shape of the sample that was simulated, so it isn't given as a value. Whether and where the real crystal orders would also depend on quantum fluctuations and on the anisotropy, which is left out.", "The magnons are from linear spin-wave theory without anisotropy. The long waves' speed in the slowest direction couldn't be settled."]}, "run_times": {"this_property": ["r²SCAN+U single point, 15 runs (spin-polarised): from 11 s to 25 s (both of those: 24 atoms, 30 k-points) on 16 vCPUs, summing to 4.1 min.", "UppASD, classical Heisenberg Monte Carlo temperature scan with the model's ground state and spin waves (4 spins and 12 couplings per cell, supercells of some thousands of spins): 22 s on 16 vCPUs (AMD EPYC).", "Together these used 71 vCPU-minutes."]}}